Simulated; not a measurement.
{"formula": "Mg2Cu2Zn", "space_group": "Immm", "property": "optical response and colour of a metal", "method": {"name": "r²SCAN", "program": "dft", "known_error": "In our tests on 21 metals, its reflectance near 633 nm missed the measured one by 4 percentage points in the median, but by 19 to 28 in copper, TiN and AuAl₂, and in an earlier test by 38 in VN."}, "notes": ["The spectrum is that of independent particles, without local fields or spin–orbit coupling. The free electrons' damping isn't calculated, but taken as 0.1 eV. The transitions between bands are smeared by 0.1 eV, and their lifetimes, which would smooth peaks and dips, are left out.", "A reflectance is a flat surface's at normal incidence, and the colour is that of its mirror reflection in daylight. They and ε are means over polarisations. The film is free-standing and has that mean ε, and the sunlight is AM1.5G. The sphere is far smaller than the wavelength, and a value for a range is a mean over photon energy. The dip is the lowest clear local minimum from 390 to 750 nm, and its place is only rough.", "r²SCAN puts the filled d bands of Cu too high, so any transitions from them begin too low, in a true metal by some tenths of an eV.", "The lowest plasmon is taken as the first energy at which ε₁ rises through zero with an ε₂ under 2, or under 5 if that zero is sharp. The strongest peak of energy loss can lie far higher. Over 8 eV ε₁ often grazes zero, so the plasmon can be many eV wide, and another zero could have counted. Its energy hasn't been tested against measurement."], "values": {"unscreened_plasma_energy_of_free_electrons_eV": 7.73, "least_unscreened_plasma_energy_over_polarisations_eV": 6.11, "polarisation_of_plasmon_and_onset": "along a", "lowest_plasmon_eV": 11.88, "interband_onset_eV": null, "reflectance_percent": {"450 nm": 72, "550 nm": 69, "633 nm": 80, "650 nm": 82}, "permittivity_at_633_nm": {"ε1": -16, "ε2": 9.6}, "dip_in_reflectance": {"wavelength_nm": 510, "reflectance_percent": 66}, "interband_ε2": {"0.5 eV": 38, "0.75 eV": 66, "1 eV": 30, "1.25 eV": 13, "1.5 eV": 11, "2 eV": 8.7, "3 eV": 6.7, "5 eV": 3.0}, "plasmonic_quality_−ε1/ε2_at_633_nm": 1.7, "colour_CIELAB": {"L*": 88, "a*": 7, "b*": 1, "C*": 7}, "sunlight_absorbed_by_an_opaque_piece_percent": 20, "daylight_through_a_10_nm_film_percent": 32, "width_of_hyperbolic_range_eV": 0.0, "absorption_of_a_small_sphere_in_water_um2_per_um3": {"400 to 700 nm": 17, "700 to 1350 nm": 2.2}, "mean_interband_ε2_from_800_to_2500_nm": 34}, "structure": {"cell": {"a": 4.05, "b": 5.076, "c": 7.734}, "sites": [["Mg", "4i", 0, 0, 0.3059], ["Cu", "4g", 0, 0.2622, 0], ["Zn", "2b", 0, 0.5, 0.5]], "relaxed_in": "r²SCAN", "starting_structure": "a calculated one from the Alexandria database"}, "ground_state": {"method": "r²SCAN", "program": "dft", "energy_above_hull_meV_per_atom": 65, "magnetic_order": "none"}, "notes_on_the_results": {"notes": ["The free electrons' plasma energy is 7.73 eV (9.3 along a, 7.5 along b and 6.1 along c). The plasmon is given for light polarised along a, where the crystal conducts best. With the transitions between bands, the lowest plasmon lies at 11.88 eV, where that polarisation's ε₁ rises through zero and ε₂, with the free electrons' part, is 0.77.", "Up to 8 eV, the mean ε₂ of the transitions between bands has local peaks of 78 at 0.7 eV and 11 at 2.5 eV. For light polarised along a, the ε₂ of the transitions between bands is already over 1 at 0.3 eV, the lowest energy that is looked at, so no onset is given. A clear window, in which it stays under 1 just above the plasmon, is looked for only where the plasmon lies under 5 eV.", "At 633 nm, by axis, ε is −23 + 5.6i along a, −14 + 5.6i along b and −12 + 17i along c. Depending on the polarisation, it reflects 91% along a, 83% along b and 67% along c, a contrast of 24 points.", "The absorption of a small sphere of it in water has no strong, clear peak between 0.5 and 5 eV, but rises to 164 μm² per μm³ by 5 eV. The sphere's plasmon needs ε₁ near −3.5 and a small ε₂."]}, "run_times": {"this_property": ["r²SCAN single point with independent-particle optics (5 atoms, 756 k-points, 378-point k-mesh for the optics, 61 bands, k·p interpolation between the k-points): 75 s on 4 vCPUs (Intel Xeon)."]}}